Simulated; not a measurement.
{"formula": "Zr2Co2Au", "space_group": "P4/mbm", "property": "magnetocrystalline anisotropy and orbital moments", "method": {"name": "r²SCAN with spin–orbit coupling, in the projected form, by second variation, summed by tetrahedra, without the spins' canting", "program": "dft", "known_error": "On 20 ferromagnetic metals in our tests, given their measured structures and orders, it had the measured easy direction for 16 and the anisotropy constant within a factor of two for 10, but another order can reverse its sign. r²SCAN has no unique form for spins that can tilt. On 60 random magnets with small cells, in the DFT code but with smearing, older PAW data and coarser k-meshes, the spin–orbit part in its multicollinear form, which we trust less, differed from the projected form's by a median of 21%, and had the other sign for 6."}, "notes": ["These values belong to the calculated collinear order, which may well not be the real one, and another order would have others.", "With so heavy an element, second variation can be a third off a self-consistent result.", "The anisotropy is for 0 K, and includes the dipolar energy. We haven't tested the orbital moments against measurements.", "The remaining notes are on the crystal's structure and ground state.", "r²SCAN puts the magnetic metals Cr, Fe and Co too low in energy beside many of their compounds, so one that has been made can seem unstable, most of all where that element is among its competing phases.", "r²SCAN can give a metal moments that are too large, or that the real one lacks, and can choose the wrong order."], "values": {"anisotropy_constant_MJ_per_m3": 0.24, "anisotropy_energy_meV_per_magnetic_atom": 0.06, "easy_axis": "c", "direction_is_clear_of_the_k_point_error": true, "orbital_moments_μB": {"spins along c": {"Co": 0.048}, "spins along a": {"Co": 0.057}}}, "structure": {"cell": {"a": 7.044, "c": 3.312}, "sites": [["Zr", "4g", 0.1786, 0.6786, 0], ["Co", "4h", 0.3821, 0.8821, 0.5], ["Au", "2b", 0, 0, 0.5]], "relaxed_in": "r²SCAN", "starting_structure": "a calculated one from the Open Quantum Materials Database"}, "ground_state": {"method": "r²SCAN", "program": "dft", "energy_above_hull_meV_per_atom": 26, "magnetic_order": "antiferromagnetic"}, "notes_on_the_results": {"notes": ["In the calculated order, spins are parallel out to 3.31 Å, and opposed in all of the Co–Co pairs at 3.98 Å and in none at 4.06 Å. The real crystal's pattern can be another.", "Spin–orbit coupling is added to the collinear state by second variation. In r²SCAN the spin moments within atomic spheres are Zr ±0.04, Co ±1.28 μB.", "The easy axis is c. Spins at right angles to it, along a, cost 0.060 meV per magnetic atom more, so K = 0.235 MJ/m³, to within about 0.066 from the k-points and how they are summed.", "In meV per magnetic atom, the energy along a less that along c is made of +0.056 from spin–orbit coupling in second variation with smearing, +0.002 from removing the smearing and +0.002 from the dipolar fields between the atoms (without a sample's shape). Half the change in each element's spin–orbit energy is Zr +0.074, Co −0.052, Au +0.026. That splits what two elements cause together equally between them, and would add up to the first part if second order were exact.", "Orbital moments are means over a site's atoms, projected on orthogonalised (Löwdin) atomic orbitals, in second variation, and positive where parallel to the atom's spin.", "The dipolar part is summed over the spin density of the run without spin–orbit coupling. It leaves out each atom's field on itself, taking an atom to be all the points that lie nearest to it. With touching spheres as the atoms, it would be +0.001 meV per magnetic atom, in place of +0.002.", "In its projected form, r²SCAN sees the spin density only along the direction that is being tested, so a tilt of the spins away from that direction has no exchange field. Symmetry lets the spins cant when they lie along some of these directions. The projected form leaves out the energy of that canting, which can exceed the whole anisotropy, and reverse its sign.", "The finest k-mesh has 2,048 points. The directions' energies are summed on it by tetrahedra, which have no smearing but converge more slowly with the k-mesh. The density, the spin and orbital moments and the elements' shares have a Gaussian smearing of 0.1 eV. The PAW data and the cutoff, of 561 eV, are the defaults of the DFT code."]}, "run_times": {"this_property": ["r²SCAN single point (10 atoms, 256 k-points, spin-polarised): 41 s on 4 vCPUs (Intel Xeon).", "NumPy and SciPy, dipolar sum over the spin density: 6 s on 4 vCPUs (Intel Xeon).", "r²SCAN single point with force-theorem magnetic anisotropy, continued from the converged state (10 atoms, 256 k-points, 2,048-point k-mesh for the non-self-consistent bands, spin-polarised): 6.3 min on 4 vCPUs (Intel Xeon).", "Together these used 28 vCPU-minutes."]}}